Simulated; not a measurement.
{"formula": "Hg3CdS4", "space_group": "I-42m", "property": "point defect", "of": {"defect": "N on S's site"}, "method": {"name": "r²SCAN+rVV10 supercell at one k-point, searched from several starting structures in PBEsol, corrected for its size, and set against HSE06's band edges", "program": "VASP 6.6.1, with our DFT code for the band edges and the permittivity, and pydefect 0.10.1 for the correction", "known_error": "Twenty-four acceptors' levels were 0.26 eV from measured ones on average, and mostly too deep; formation energies were 0.5 eV off for Schottky and Frenkel pairs, nearly all in halides, and a like calculation of neutral oxygen vacancies was 0.8 eV off."}, "notes": ["Only the nearest neighbours are listed, so longer bonds may be left out.", "The remaining notes are on the crystal's structure and ground state.", "The ground state's two gaps alone don't show whether spin–orbit coupling has inverted the bands."], "caution": "Some of these results are doubtful; see the notes after them.", "values": {"stable_charges": null, "transition_levels": null, "formation_energy_with_fermi_level_at_valence_band_top_eV": null, "formation_energy_with_fermi_level_in_mid_gap_eV": null}, "structure": {"cell": {"a": 5.883, "c": 11.767}, "sites": [["Hg", "2a", 0, 0, 0], ["Hg", "4d", 0, 0.5, 0.25], ["Cd", "2b", 0, 0, 0.5], ["S", "8i", 0.2484, 0.2484, 0.3758]], "relaxed_in": "r²SCAN+rVV10", "starting_structure": "a calculated one from the Alexandria database"}, "ground_state": {"method": "r²SCAN+rVV10", "program": "our DFT code", "energy_above_hull_meV_per_atom": 35, "magnetic_order": "none"}, "notes_on_the_results": {"notes": ["Charges from +3 to −1 were calculated, in a supercell of 48 atoms whose images lie 11.0 Å apart. There, at one mean-value k-point, away from Γ, VASP relaxed 16 defect structures with PBEsol, and then, with r²SCAN+rVV10, the best at each charge that the defect held. A relaxation stops, often at its first step in the second functional, once it is predicted to gain under 4 meV more in the first or 8 meV in the second, and that gain is counted. One that runs out of steps may have up to 50 meV left. The size correction (after Kumagai and Oba) uses a static permittivity of 18.3 to 18.4 by axis, from our DFT code's perturbation theory with r²SCAN. That functional gives this crystal a direct gap of only 0.24 eV, so the permittivity is a rough one, from a coarse k-mesh that avoids the points of high symmetry.", "The band edges are HSE06's, by our DFT code, 0.8 eV apart. Aligned by the mean electrostatic potential, HSE06's valence-band top lies 0.33 eV below r²SCAN+rVV10's, and its conduction-band bottom 0.29 eV above r²SCAN+rVV10's, whose gap is 0.19 eV with the supercell's settings. These values leave out spin–orbit coupling, which narrows the ground state's gap by 0.05 eV. Unless it is said below, a deep level stays put while those edges move, so its depth changes by that edge's shift.", "The defect's levels aren't settled, since at a charge of +3 the whole cell rearranged. Started from the same rearrangement, the perfect supercell gains nothing that matters in PBEsol, so the rearrangement is the defect's own, and reaches too far for this cell.", "The study goes on without counting those runs of the defect, so none of the numbers below is settled. As the Fermi level rises through the gap, the defect's charge goes from +2 to −1. (+2/−1) lies 0.30 eV above the valence-band top and 0.52 eV below the conduction-band bottom. It takes more than one electron at once (negative U), and there the charge +1 lies 0.12 eV higher and 0 lies 0.28 eV higher by a hydrogen-like estimate. A missing state could only deepen the acceptor level.", "At a charge of −1, it has 3 Hg at 2.18 Å and 1 Cd at 2.18 Å, where S had 1 Cd at 2.53 Å and 3 Hg at 2.55 Å. At a charge of +2, with one unpaired electron and 82% of the atoms' spin on one N and one S, it has 1 S at 1.67 Å, 2 Hg at 2.33 Å and 1 Cd at 2.43 Å, where S had 1 Cd at 2.53 Å and 3 Hg at 2.55 Å (of which 1 Hg is now 4.55 Å away), and lies 1.4 Å off the site, and one S atom has moved 1.3 Å towards the defect's site.", "Formation energy, not settled: 4.07 eV with the Fermi level in mid-gap (3.58 eV at the valence-band top and 3.66 eV at the conduction-band bottom), under the conditions of growth that favour the defect most, with chemical potentials, counted from the elements at 0 K, of −1.03 eV for N and −0.48 eV for S, in equilibrium with elemental Hg, N₂ gas at 1000 K and 1 bar and solid CdS from the Materials Project. These energies put the crystal 35 meV per atom above its competing phases of other formulas, so it is taken as level with them, which narrows the chemical potentials' range or fixes them.", "At a charge of +3 at least one starting structure didn't settle, or rearranged the whole cell, and is left out.", "These further numbers aren't settled. Another state at a charge of +3 isn't counted, since the whole cell rearranged. If it is counted, then by r²SCAN+rVV10's own states, at +3, +2, +1, 0 and −1, (+3/−1) lies 0.37 eV above the valence-band top.", "The remaining notes are on the crystal's structure and ground state.", "In r²SCAN+rVV10, a gap as narrow as this crystal's is often half the real one, or less."]}, "run_times": {"this_property": ["Our DFT code, r²SCAN single point, 2 runs (8 atoms): 7 s (200 k-points) and 10 s (75 k-points) on 4 vCPUs.", "Our DFT code, r²SCAN single point with band energies, 3 runs (8 atoms): from 7 s (147 k-points, bands at 3 k-points) to 22 s (147 k-points, bands at 70 k-points) on 4 vCPUs, summing to 37 s.", "Our DFT code, HSE06 single point (8 atoms, 75 k-points): 35 s on 16 vCPUs (AMD EPYC).", "Our DFT code, HSE06 single point with band energies (8 atoms, 75 k-points, bands at 3 k-points): 58 s on 16 vCPUs (AMD EPYC).", "Our DFT code, r²SCAN DFPT permittivity and Born charges with their ground state (8 atoms, 75 k-points): 9.1 min on 4 vCPUs (AMD EPYC).", "Our DFT code, r²SCAN DFPT Γ-point phonons with their ground state (8 atoms, 75 k-points): 7.1 min on 16 vCPUs (AMD EPYC).", "pydefect, finite-size charge corrections, 19 runs: 2 to 3 s each on 4 vCPUs, summing to 42 s.", "Its runs, timed or not, include those on the perfect crystal, and any on an element, but not those behind its hull of competing phases."]}}